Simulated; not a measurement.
{"material": "WN on In₂AsP(001)", "family": "metallic compounds on III–V and II–VI semiconductors", "design": {"semiconductor": "In2AsP", "face": "(001)", "contact": "WN"}, "name": "WN on In₂AsP(001)", "semiconductor": "In2AsP", "semiconductor_face": "(001)", "contact": "WN", "contact_structure": "WC type", "contact_space_group": "P-6m2", "spin": "none, so any magnetic order is left out", "terminating_element": null, "segregated_element": null, "method": "Periodic cells of alternating semiconductor and contact, each with two interfaces and its own orientation of the contact, which takes the strain. The learned potential PET-MAD chose each cell's endings and arrangement. Our DFT code then relaxed all but the semiconductor's middle in r²SCAN (PAW, 480 eV). A barrier joins r²SCAN's Fermi level to the bulk's HSE06 band edges through the electrostatic potential in that middle, with spin–orbit coupling in the valence edge. It and the interface energy are means of the cell's two interfaces. The interface energy is against the bulk semiconductor and the strained contact, whose strain energy is the learned potential's, at the chemical potentials given, which are in the middle of any range that is left free, and against the pure element for any added atoms. That with no reservoir has each cell at the potentials that favour it least, of those that the two crystals allow with the difference between the two mixed elements held as given. A relaxation has settled once its forces are under 0.12 eV/Å and the next step promises under 0.03 eV, or once they are under 0.35 eV/Å and two steps have gained under 0.03 eV.", "check_against_measurements": {"summary": "This method failed its comparison with measurements on such contacts. Against 47 published barriers of cleanly laid contacts on III–V crystals, nearly all pure metals and two on an antimony-covered face, it was 0.30 eV off (root mean square), and 0.19 eV too low on average. The difference between two contacts on one crystal was 0.22 eV off, which is worse than the 0.17 eV of predicting none, though the difference between two semiconductors under one metal did beat that. These compounds, the ordered alloys and interface energies are unchecked. So these values are this method's, and aren't known to be a real contact's.", "properties": {}}, "notes": ["arsenic's chemical potential is against its layers as r²SCAN relaxed them, which lie much further apart than in grey arsenic", "every interface is clean and at 0 K; the search lets the outer 3 to 4 Å of each crystal mix, which for a reactive metal can take up most or all of the contact, as that may be only 11 Å thick", "the search is short and can miss the lowest arrangement, and the barriers have no image lowering or band bending", "the k-mesh is shifted to leave out the zone's centre, so states at a band's very edge aren't sampled; a negative barrier means that the Fermi level lies in the band, and its size is rough", "VASP supplied the band edges' small steps from the k-mesh to the true extrema, and the spin–orbit shift", "the two mixed elements' chemical potentials differ as the energies of formation of InAs and InP do, or as nearly as the contact allows", "In₂AsP is an ordered crystal, which stands for the alloy with equal parts"], "caution": "Some of these results are doubtful; see the notes after them.", "electron_barrier_eV": -0.22, "hole_barrier_eV": 0.97, "hse06_band_gap_eV": 0.75, "interface_energy_J_per_m2": -1.2, "interface_energy_with_no_reservoir_J_per_m2": -0.86, "values_are": "means over the cells", "cells_without_a_result": 0, "barrier_standard_error_eV": 0.24, "barrier_standard_error_is": "from the difference between a cell's two interfaces", "chemical_potentials_against_the_elements_eV": {"In": -0.37, "As": -0.39, "P": -0.37, "W": -0.16, "N": -0.16}, "cells": [{"contact_face": "(0001)", "contact_strains_percent": [3.2, -0.7], "area_angstrom2": 108.3, "formula": "As30In60N75P24W60", "electron_barrier_eV": -0.22, "hole_barrier_eV": 0.97, "interface_energy_J_per_m2": -1.2, "rough_electron_barriers_at_the_semiconductors_upper_and_lower_faces_from_the_field_in_its_middle_eV": [0.03, -0.46], "k_mesh": [4, 2, 1], "largest_force_eV_per_angstrom": 0.066, "relaxation_settled": true, "thickest_mixed_layer_angstrom": 0.0, "contact_atoms": 135, "contact_atoms_over_3.6_angstrom_from_the_semiconductors": 85, "structure_from_the_learned_potential": {"lattice_angstrom": [[0.0, 8.496, 0.0], [-12.742, -4.248, 0.0], [0.816, -1.436, 41.76]], "species": ["N", "N", "N", "N", "N", "N", "N", "N", "N", "N", "N", "N", "N", "N", "N", "W", "W", "W", "W", "W", "W", "W", "W", "W", "W", "W", "W", "W", "W", "W", "N", "N", "N", "N", "N", "N", "N", "N", "N", "N", "N", "N", "N", "N", "N", "In", "In", "In", "In", "In", "In", "As", "As", "As", "As", "As", "As", "In", "In", "In", "In", "In", "In", "P", "P", "P", "P", "P", "P", "In", "In", "In", "In", "In", "In", "As", "As", "As", "As", "As", "As", "In", "In", "In", "In", "In", "In", "P", "P", "P", "P", "P", "P", "In", "In", "In", "In", "In", "In", "As", "As", "As", "As", "As", "As", "In", "In", "In", "In", "In", "In", "P", "P", "P", "P", "P", "P", "In", "In", "In", "In", "In", "In", "As", "As", "As", "As", "As", "As", "In", "In", "In", "In", "In", "In", "P", "P", "P", "P", "P", "P", "In", "In", "In", "In", "In", "In", "As", "As", "As", "As", "As", "As", "In", "In", "In", "In", "In", "In", "N", "N", "N", "N", "N", "N", "N", "N", "N", "N", "N", "N", "N", "N", "N", "W", "W", "W", "W", "W", "W", "W", "W", "W", "W", "W", "W", "W", "W", "W", "N", "N", "N", "N", "N", "N", "N", "N", "N", "N", "N", "N", "N", "N", "N", "W", "W", "W", "W", "W", "W", "W", "W", "W", "W", "W", "W", "W", "W", "W", "N", "N", "N", "N", "N", "N", "N", "N", "N", "N", "N", "N", "N", "N", "N", "W", "W", "W", "W", "W", "W", "W", "W", "W", "W", "W", "W", "W", "W", "W"], "cartesian_positions_angstrom": [[-6.814, 2.136, -16.593], [-6.822, 4.971, -16.582], [-6.824, -0.697, -16.584], [-11.907, 2.136, -16.581], [-11.927, -0.698, -16.584], [-11.924, -3.523, -16.583], [-1.734, 2.135, -16.555], [-1.744, 4.976, -16.554], [-1.745, 7.794, -16.556], [-9.391, 0.722, -16.549], [-9.393, 3.553, -16.549], [-4.288, 0.715, -16.532], [-4.29, 3.559, -16.531], [-9.384, -2.113, -16.535], [-4.276, 6.383, -16.498], [-0.026, 4.981, -15.16], [-0.025, 7.786, -15.16], [-7.659, 3.539, -15.147], [-7.659, 0.731, -15.146], [-7.678, -2.113, -15.125], [-0.046, 2.135, -15.114], [-2.553, 3.546, -15.08], [-2.554, 0.725, -15.08], [-5.138, -0.711, -15.072], [-5.139, 4.981, -15.072], [-10.22, -0.706, -15.078], [-10.22, 4.977, -15.076], [-5.144, 2.136, -15.058], [-2.566, 6.383, -15.035], [-10.231, 2.136, -15.041], [-6.827, 2.136, -13.939], [-1.691, 2.136, -13.916], [-11.932, -0.69, -13.919], [-11.933, -3.536, -13.917], [-6.859, -0.696, -13.91], [-6.861, 4.966, -13.908], [-9.328, 3.564, -13.895], [-9.328, 0.707, -13.895], [-4.254, 3.557, -13.877], [-1.653, 7.806, -13.891], [-4.255, 0.714, -13.877], [-1.653, 4.96, -13.889], [-11.947, 2.135, -13.858], [-9.305, -2.11, -13.829], [-4.248, 6.383, -13.759], [-8.483, -0.289, -12.156], [-8.471, 4.535, -12.149], [-12.733, 4.013, -12.126], [-12.736, 0.244, -12.124], [-4.254, -0.292, -12.008], [-4.247, 4.565, -12.008], [-2.099, -0.028, -10.521], [-2.098, 4.29, -10.517], [-6.399, -0.029, -10.519], [-6.39, 4.287, -10.515], [-10.601, 4.252, -10.53], [-10.603, 0.006, -10.529], [-10.64, -2.119, -8.954], [-10.599, 2.13, -8.952], [-6.378, -2.118, -8.908], [-6.372, 2.127, -8.948], [-2.114, 6.38, -8.91], [-2.123, 2.129, -8.948], [-8.495, -2.124, -7.501], [-8.495, 2.124, -7.501], [-4.247, 6.372, -7.501], [-4.247, 2.124, -7.501], [0.0, 6.372, -7.501], [0.0, 2.124, -7.501], [-8.495, 0.0, -6.048], [-8.495, 4.248, -6.048], [-4.247, 0.0, -6.048], [-4.247, 4.248, -6.048], [0.0, 0.0, -6.048], [0.0, 4.248, -6.048], [-10.618, 0.0, -4.501], [-10.618, 4.248, -4.501], [-6.371, 0.0, -4.501], [-6.371, 4.248, -4.501], [-2.124, 0.0, -4.501], [-2.124, 4.248, -4.501], [-10.618, -2.124, -2.952], [-10.618, 2.124, -2.952], [-6.371, -2.124, -2.952], [-6.371, 2.124, -2.952], [-2.124, 6.372, -2.952], [-2.124, 2.124, -2.952], [-8.495, -2.124, -1.5], [-8.495, 2.124, -1.5], [-4.247, 6.372, -1.5], [-4.247, 2.124, -1.5], [0.0, 6.372, -1.5], [0.0, 2.124, -1.5], [-8.495, 0.0, -0.047], [-8.495, 4.248, -0.047], [-4.247, 0.0, -0.047], [-4.247, 4.248, -0.047], [0.0, 0.0, -0.047], [0.0, 4.248, -0.047], [-10.618, 0.0, 1.5], [-10.618, 4.248, 1.5], [-6.371, 0.0, 1.5], [-6.371, 4.248, 1.5], [-2.124, 0.0, 1.5], [-2.124, 4.248, 1.5], [-10.618, -2.124, 3.048], [-10.618, 2.124, 3.048], [-6.371, -2.124, 3.048], [-6.371, 2.124, 3.048], [-2.124, 6.372, 3.048], [-2.124, 2.124, 3.048], [-8.495, -2.124, 4.501], [-8.495, 2.124, 4.501], [-4.247, 6.372, 4.501], [-4.247, 2.124, 4.501], [0.0, 6.372, 4.501], [0.0, 2.124, 4.501], [-8.495, 0.0, 5.954], [-8.495, 4.248, 5.954], [-4.247, 0.0, 5.954], [-4.247, 4.248, 5.954], [0.0, 0.0, 5.954], [0.0, 4.248, 5.954], [-10.618, 0.0, 7.501], [-10.618, 4.248, 7.501], [-6.371, 0.0, 7.501], [-6.371, 4.248, 7.501], [-2.124, 0.0, 7.501], [-2.124, 4.248, 7.501], [-10.63, -2.124, 9.05], [-10.652, 2.124, 9.027], [-6.366, -2.124, 9.05], [-6.348, 2.125, 9.024], [-2.145, 6.372, 9.057], [-2.109, 2.125, 9.055], [-8.498, 2.123, 10.41], [-8.496, -2.126, 10.487], [-4.24, 2.119, 10.512], [-12.757, 2.116, 10.519], [-4.256, 6.365, 10.55], [-12.74, -2.131, 10.551], [-8.489, 0.042, 11.867], [-8.488, 4.206, 11.869], [-4.255, 0.016, 11.985], [-4.249, 4.221, 11.99], [-0.002, 8.471, 11.991], [0.001, 4.258, 11.994], [-10.554, 0.029, 13.497], [-10.558, 4.213, 13.494], [-6.43, 0.007, 13.503], [-6.428, 4.227, 13.506], [-2.132, -0.025, 13.569], [-2.126, 4.238, 13.575], [-10.021, -2.128, 14.926], [-7.027, -2.13, 14.95], [-6.611, 2.117, 15.117], [-1.977, 2.103, 15.154], [-10.378, 2.124, 15.145], [-2.352, 6.356, 15.197], [-8.526, 2.123, 16.799], [-3.389, 2.123, 16.859], [-11.03, -2.125, 16.848], [-3.396, 4.996, 16.874], [-3.395, -0.75, 16.876], [-6.001, 6.372, 16.872], [-11.053, 0.747, 16.874], [-0.908, 6.372, 16.888], [-11.053, 3.499, 16.875], [-8.517, 4.985, 16.908], [-0.898, 0.742, 16.903], [-8.515, -0.741, 16.908], [-5.981, 3.503, 16.898], [-5.981, 0.744, 16.897], [-0.896, 3.506, 16.907], [-4.28, 3.546, 18.04], [-4.279, 0.702, 18.041], [-11.932, -3.543, 18.034], [-11.933, -0.704, 18.034], [-9.374, 3.545, 18.071], [-9.373, 0.702, 18.071], [-6.841, -0.696, 18.09], [-6.841, 4.944, 18.091], [-4.291, 6.372, 18.09], [-1.738, 7.801, 18.114], [-11.948, 2.124, 18.1], [-1.738, 4.943, 18.117], [-9.369, -2.124, 18.135], [-6.846, 2.125, 18.144], [-1.73, 2.125, 18.172], [-11.106, -2.124, 19.522], [-3.465, 2.124, 19.541], [-8.557, 2.123, 19.538], [-11.09, 0.704, 19.533], [-11.091, 3.545, 19.535], [-3.452, 4.951, 19.544], [-6.006, 6.372, 19.544], [-3.452, -0.702, 19.545], [-5.987, 0.708, 19.56], [-5.987, 3.541, 19.56], [-0.91, 6.372, 19.566], [-8.537, 4.947, 19.569], [-8.537, -0.7, 19.57], [-0.887, 0.705, 19.582], [-0.888, 3.544, 19.584], [-9.425, -2.124, 20.959], [-9.423, 0.711, 20.956], [-11.957, -0.708, 20.932], [-1.779, 2.125, 20.978], [-4.317, 0.71, 20.949], [-6.864, -0.706, 20.952], [-9.422, 3.538, 20.952], [-11.961, 2.125, 20.937], [-1.78, 4.956, 20.976], [-4.317, 3.54, 20.947], [-6.87, 2.125, 20.955], [-11.958, -3.539, 20.938], [-1.779, 7.789, 20.97], [-4.321, 6.372, 20.949], [-6.864, 4.956, 20.956], [-8.565, 4.954, 22.383], [-8.565, -0.714, 22.379], [-11.11, -2.126, 22.361], [-0.926, 0.706, 22.392], [-3.468, -0.715, 22.381], [-6.008, 6.369, 22.371], [-8.561, 2.122, 22.374], [-11.114, 0.707, 22.362], [-0.923, 3.536, 22.39], [-3.464, 2.122, 22.383], [-6.014, 0.707, 22.375], [-11.112, 3.534, 22.362], [-0.919, 6.369, 22.384], [-3.469, 4.954, 22.384], [-6.012, 3.534, 22.375], [-9.427, -2.127, 23.81], [-9.42, 0.704, 23.805], [-11.978, -0.711, 23.777], [-1.8, 2.123, 23.826], [-4.313, 0.703, 23.806], [-6.892, -0.714, 23.786], [-9.427, 3.535, 23.801], [-11.979, 2.12, 23.785], [-1.803, 4.952, 23.824], [-4.315, 3.54, 23.807], [-6.893, 2.122, 23.794], [-11.979, -3.544, 23.779], [-1.8, 7.78, 23.817], [-4.314, 6.364, 23.813], [-6.888, 4.952, 23.791]]}, "structure_relaxed_in_r2scan": {"lattice_angstrom": [[0.0, 8.496, 0.0], [-12.742, -4.248, 0.0], [0.819, -1.425, 41.698]], "species": ["N", "N", "N", "N", "N", "N", "N", "N", "N", "N", "N", "N", "N", "N", "N", "W", "W", "W", "W", "W", "W", "W", "W", "W", "W", "W", "W", "W", "W", "W", "N", "N", "N", "N", "N", "N", "N", "N", "N", "N", "N", "N", "N", "N", "N", "In", "In", "In", "In", "In", "In", "As", "As", "As", "As", "As", "As", "In", "In", "In", "In", "In", "In", "P", "P", "P", "P", "P", "P", "In", "In", "In", "In", "In", "In", "As", "As", "As", "As", "As", "As", "In", "In", "In", "In", "In", "In", "P", "P", "P", "P", "P", "P", "In", "In", "In", "In", "In", "In", "As", "As", "As", "As", "As", "As", "In", "In", "In", "In", "In", "In", "P", "P", "P", "P", "P", "P", "In", "In", "In", "In", "In", "In", "As", "As", "As", "As", "As", "As", "In", "In", "In", "In", "In", "In", "P", "P", "P", "P", "P", "P", "In", "In", "In", "In", "In", "In", "As", "As", "As", "As", "As", "As", "In", "In", "In", "In", "In", "In", "N", "N", "N", "N", "N", "N", "N", "N", "N", "N", "N", "N", "N", "N", "N", "W", "W", "W", "W", "W", "W", "W", "W", "W", "W", "W", "W", "W", "W", "W", "N", "N", "N", "N", "N", "N", "N", "N", "N", "N", "N", "N", "N", "N", "N", "W", "W", "W", "W", "W", "W", "W", "W", "W", "W", "W", "W", "W", "W", "W", "N", "N", "N", "N", "N", "N", "N", "N", "N", "N", "N", "N", "N", "N", "N", "W", "W", "W", "W", "W", "W", "W", "W", "W", "W", "W", "W", "W", "W", "W"], "cartesian_positions_angstrom": [[-6.786, 2.13, -16.554], [-6.801, 4.953, -16.545], [-6.806, -0.699, -16.548], [-11.886, 2.13, -16.52], [-11.915, -0.708, -16.528], [-11.914, -3.527, -16.526], [-1.73, 2.126, -16.513], [-1.751, 4.97, -16.499], [-1.748, 7.782, -16.511], [-9.391, 0.715, -16.485], [-9.389, 3.544, -16.485], [-4.278, 0.712, -16.44], [-4.285, 3.553, -16.44], [-9.394, -2.112, -16.498], [-4.283, 6.38, -16.394], [-0.027, 4.974, -15.147], [-0.029, 7.782, -15.151], [-7.659, 3.531, -15.137], [-7.658, 0.727, -15.142], [-7.678, -2.118, -15.134], [-0.045, 2.128, -15.092], [-2.55, 3.538, -15.055], [-2.549, 0.719, -15.055], [-5.148, -0.713, -15.026], [-5.147, 4.971, -15.027], [-10.222, -0.711, -15.055], [-10.22, 4.971, -15.06], [-5.14, 2.131, -15.017], [-2.562, 6.378, -15.011], [-10.221, 2.129, -15.005], [-6.83, 2.129, -13.93], [-1.682, 2.129, -13.894], [-11.936, -0.702, -13.901], [-11.935, -3.538, -13.903], [-6.884, -0.703, -13.897], [-6.884, 4.962, -13.896], [-9.326, 3.557, -13.876], [-9.324, 0.702, -13.875], [-4.252, 3.542, -13.84], [-1.656, 7.802, -13.868], [-4.252, 0.716, -13.84], [-1.659, 4.951, -13.867], [-11.946, 2.132, -13.843], [-9.298, -2.118, -13.823], [-4.249, 6.378, -13.71], [-8.478, -0.328, -12.166], [-8.476, 4.582, -12.165], [-12.756, 3.955, -12.16], [-12.771, 0.273, -12.154], [-4.241, -0.319, -11.996], [-4.244, 4.567, -11.993], [-2.089, -0.035, -10.526], [-2.098, 4.281, -10.519], [-6.399, -0.035, -10.533], [-6.401, 4.283, -10.531], [-10.616, 4.249, -10.568], [-10.62, 0.003, -10.568], [-10.65, -2.122, -8.986], [-10.591, 2.125, -8.986], [-6.378, -2.123, -8.923], [-6.367, 2.123, -8.969], [-2.115, 6.374, -8.918], [-2.126, 2.12, -8.96], [-8.495, -2.124, -7.501], [-8.495, 2.124, -7.501], [-4.247, 6.372, -7.501], [-4.247, 2.124, -7.501], [0.0, 6.372, -7.501], [0.0, 2.124, -7.501], [-8.495, 0.0, -6.048], [-8.495, 4.248, -6.048], [-4.247, 0.0, -6.048], [-4.247, 4.248, -6.048], [0.0, 0.0, -6.048], [0.0, 4.248, -6.048], [-10.618, 0.0, -4.501], [-10.618, 4.248, -4.501], [-6.371, 0.0, -4.501], [-6.371, 4.248, -4.501], [-2.124, 0.0, -4.501], [-2.124, 4.248, -4.501], [-10.618, -2.124, -2.952], [-10.618, 2.124, -2.952], [-6.371, -2.124, -2.952], [-6.371, 2.124, -2.952], [-2.124, 6.372, -2.952], [-2.124, 2.124, -2.952], [-8.495, -2.124, -1.5], [-8.495, 2.124, -1.5], [-4.247, 6.372, -1.5], [-4.247, 2.124, -1.5], [0.0, 6.372, -1.5], [0.0, 2.124, -1.5], [-8.495, 0.0, -0.047], [-8.495, 4.248, -0.047], [-4.247, 0.0, -0.047], [-4.247, 4.248, -0.047], [0.0, 0.0, -0.047], [0.0, 4.248, -0.047], [-10.618, 0.0, 1.5], [-10.618, 4.248, 1.5], [-6.371, 0.0, 1.5], [-6.371, 4.248, 1.5], [-2.124, 0.0, 1.5], [-2.124, 4.248, 1.5], [-10.618, -2.124, 3.048], [-10.618, 2.124, 3.048], [-6.371, -2.124, 3.048], [-6.371, 2.124, 3.048], [-2.124, 6.372, 3.048], [-2.124, 2.124, 3.048], [-8.495, -2.124, 4.501], [-8.495, 2.124, 4.501], [-4.247, 6.372, 4.501], [-4.247, 2.124, 4.501], [0.0, 6.372, 4.501], [0.0, 2.124, 4.501], [-8.495, 0.0, 5.954], [-8.495, 4.248, 5.954], [-4.247, 0.0, 5.954], [-4.247, 4.248, 5.954], [0.0, 0.0, 5.954], [0.0, 4.248, 5.954], [-10.618, 0.0, 7.501], [-10.618, 4.248, 7.501], [-6.371, 0.0, 7.501], [-6.371, 4.248, 7.501], [-2.124, 0.0, 7.501], [-2.124, 4.248, 7.501], [-10.615, -2.124, 9.077], [-10.638, 2.124, 9.046], [-6.366, -2.124, 9.076], [-6.344, 2.124, 9.044], [-2.153, 6.371, 9.066], [-2.085, 2.124, 9.065], [-8.489, 2.121, 10.434], [-8.489, -2.127, 10.521], [-4.218, 2.122, 10.501], [-12.764, 2.119, 10.504], [-4.25, 6.368, 10.567], [-12.73, -2.128, 10.568], [-8.485, 0.045, 11.926], [-8.485, 4.196, 11.927], [-4.23, 0.034, 12.002], [-4.23, 4.207, 12.004], [0.002, 8.455, 12.005], [0.002, 4.279, 12.005], [-10.584, 0.036, 13.516], [-10.585, 4.204, 13.517], [-6.383, 0.023, 13.52], [-6.383, 4.213, 13.522], [-2.116, -0.012, 13.602], [-2.115, 4.245, 13.604], [-9.936, -2.128, 14.909], [-7.074, -2.129, 14.916], [-6.565, 2.117, 15.144], [-1.932, 2.114, 15.19], [-10.397, 2.12, 15.159], [-2.374, 6.365, 15.202], [-8.551, 2.12, 16.806], [-3.404, 2.119, 16.851], [-11.033, -2.128, 16.836], [-3.407, 4.992, 16.863], [-3.408, -0.754, 16.863], [-6.029, 6.367, 16.87], [-11.068, 0.746, 16.872], [-0.925, 6.368, 16.889], [-11.068, 3.494, 16.874], [-8.529, 4.961, 16.928], [-0.911, 0.735, 16.902], [-8.528, -0.723, 16.927], [-5.996, 3.506, 16.899], [-5.997, 0.732, 16.897], [-0.912, 3.504, 16.902], [-4.288, 3.544, 18.022], [-4.29, 0.695, 18.024], [-11.937, -3.547, 18.018], [-11.937, -0.708, 18.012], [-9.386, 3.545, 18.078], [-9.386, 0.694, 18.079], [-6.856, -0.702, 18.086], [-6.857, 4.94, 18.088], [-4.307, 6.367, 18.078], [-1.749, 7.798, 18.109], [-11.963, 2.12, 18.093], [-1.747, 4.937, 18.109], [-9.373, -2.128, 18.131], [-6.852, 2.119, 18.146], [-1.74, 2.12, 18.173], [-11.104, -2.126, 19.456], [-3.478, 2.121, 19.478], [-8.572, 2.12, 19.512], [-11.096, 0.698, 19.476], [-11.097, 3.544, 19.482], [-3.459, 4.945, 19.482], [-6.015, 6.367, 19.51], [-3.464, -0.705, 19.486], [-5.986, 0.702, 19.524], [-5.984, 3.534, 19.527], [-0.918, 6.368, 19.539], [-8.539, 4.946, 19.561], [-8.544, -0.709, 19.564], [-0.885, 0.698, 19.552], [-0.882, 3.536, 19.559], [-9.422, -2.13, 20.946], [-9.424, 0.71, 20.94], [-11.936, -0.708, 20.907], [-1.78, 2.116, 20.966], [-4.284, 0.708, 20.92], [-6.863, -0.717, 20.951], [-9.416, 3.531, 20.933], [-11.935, 2.116, 20.92], [-1.798, 4.947, 20.956], [-4.283, 3.539, 20.918], [-6.888, 2.115, 20.955], [-11.947, -3.54, 20.916], [-1.8, 7.779, 20.956], [-4.298, 6.368, 20.921], [-6.87, 4.946, 20.959], [-8.568, 4.949, 22.369], [-8.564, -0.715, 22.369], [-11.109, -2.125, 22.309], [-0.902, 0.698, 22.361], [-3.473, -0.718, 22.334], [-5.965, 6.358, 22.337], [-8.566, 2.119, 22.353], [-11.093, 0.702, 22.325], [-0.898, 3.527, 22.378], [-3.465, 2.126, 22.342], [-5.979, 0.704, 22.339], [-11.099, 3.537, 22.332], [-0.893, 6.364, 22.356], [-3.455, 4.962, 22.333], [-5.971, 3.528, 22.341], [-9.424, -2.116, 23.77], [-9.398, 0.705, 23.784], [-11.938, -0.716, 23.74], [-1.824, 2.122, 23.786], [-4.261, 0.702, 23.784], [-6.893, -0.721, 23.727], [-9.419, 3.526, 23.767], [-11.94, 2.12, 23.737], [-1.82, 4.949, 23.777], [-4.249, 3.556, 23.788], [-6.892, 2.12, 23.745], [-11.939, -3.538, 23.748], [-1.824, 7.772, 23.776], [-4.238, 6.363, 23.803], [-6.886, 4.942, 23.735]]}}], "notes_on_the_results": {"notes": ["at electron barriers under 0.10 eV the Fermi level is inside r²SCAN's own conduction band, whose electrons may hold the barrier up", "a negative interface energy may mean that the two crystals gain by reacting, or may come from where a free chemical potential was put in its range. The barrier is that of the arrangements found, and another search could give a different one", "the search could add or remove atoms at the chemical potentials given, as if from a reservoir, and the interface energy includes what that gained; had the two crystals been their only source, with pure elements left over or the alloy's proportions shifted, the same cells would give −0.86 J/m², or less if those elements reacted in turn", "along (001) this ordered alloy is a stack of pure planes, and the search tried only three of each face's four endings, so which parent compound's layer meets the contact, and a surplus of up to a plane, may come from that limit or from only a slight preference"]}, "run_times": ["structure search with the learned potential PET-MAD, 4 runs (87 to 249 atoms): 920 to 1,945 s each on 16 vCPUs (AMD EPYC).", "r²SCAN relaxation in our DFT code (249 atoms): 326 s on 60 vCPUs (AMD EPYC).", "r²SCAN single point in our DFT code (249 atoms): 441 s on 60 vCPUs (AMD EPYC)."]}